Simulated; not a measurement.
{"formula": "SrTe", "space_group": "Fm-3m", "property": "point defect", "of": {"defect": "Fe on Sr's site"}, "method": {"name": "HSE06 supercell at one k-point, with the atoms held where r²SCAN+rVV10 left them after a search in PBEsol, and corrected for its size", "program": "VASP 6.6.1, with our DFT code for the band gap and the permittivities, and pydefect 0.10.1 for the correction", "known_error": "Twelve levels of V to Ni in five semiconductors, none an oxide or halide, lay 0.2 eV too near the valence band on average and up to 0.75."}, "notes": ["Charges from +4 to −2 were calculated, in a supercell of 54 atoms whose images lie 14.1 Å apart. There, at one mean-value k-point, away from Γ, VASP relaxed 40 defect structures with PBEsol, and then, with r²SCAN+rVV10, the best at each charge that the defect held. A relaxation stops, often at its first step in the second functional, once it is predicted to gain under 4 meV more in the first or 8 meV in the second, and that gain is counted. One that runs out of steps may have up to 50 meV left. The size correction (after Kumagai and Oba) uses a static permittivity of 10.2.", "Where Fe has a partly filled d or f shell, its levels are less sure, since its structures and spins come from semilocal functionals, and a hybrid too can misplace such a shell.", "An electron that might trap itself beside it wasn't sought. Only the nearest neighbours are listed, so longer bonds may be left out.", "The remaining notes are on the crystal's structure and ground state.", "The gap in r²SCAN+rVV10 is typically 20 to 30% too narrow, by our tests.", "With spin–orbit coupling a gap in r²SCAN+rVV10 is usually too narrow, so it needn't be nearer the real one than the gap without."], "caution": "Some of these results are doubtful; see the notes after them.", "values": {"host_band_gap_eV": 2.45, "stable_charges": [1, 0, -1], "transition_levels": [{"charges": "+1/0", "above_valence_band_eV": 0.08, "below_conduction_band_eV": 2.36}, {"charges": "0/-1", "above_valence_band_eV": 1.93, "below_conduction_band_eV": 0.52}]}, "structure": {"cell": {"a": 6.666}, "sites": [["Sr", "4a", 0, 0, 0], ["Te", "4b", 0.5, 0.5, 0.5]], "relaxed_in": "r²SCAN+rVV10", "starting_structure": "a calculated one from the Materials Project"}, "ground_state": {"method": "r²SCAN+rVV10", "program": "our DFT code", "energy_above_hull_meV_per_atom": 0, "magnetic_order": "none"}, "notes_on_the_results": {"notes": ["VASP then ran HSE06 on four of the defect's structures and on the perfect cell, with the atoms held. Those are the states that were stable in r²SCAN or might become so, with any other spin that lay lowest in PBEsol but that neither of the two could hold, and the hybrid hasn't tested any other charge. The valence-band top is the perfect cell's highest level, moved by r²SCAN's step from its k-point to the true top, and the gap of 2.4 eV is HSE06's by our DFT code. These values leave out spin–orbit coupling, which narrows the ground state's gap by 0.27 eV.", "As the Fermi level rises through the gap, the defect's charge goes from +1 to 0, then −1. (+1/0) lies 0.08 eV above the valence-band top and 2.36 eV below the conduction-band bottom. (0/−1) lies 1.93 eV above the valence-band top and 0.52 eV below the conduction-band bottom.", "Counting from the valence-band top, the study from r²SCAN+rVV10's energies, in the same gap, has (+1/0) at 0.51 eV; (0/−1) at 1.68 eV.", "At a charge of 0, with four unpaired electrons and 97% of the atoms' spin on one Fe, it has 6 Te at 2.95 to 3.21 Å, where Sr had 6 Te at 3.33 Å. At a charge of −1, with three unpaired electrons and 99% of the atoms' spin on one Fe, it has 3 Te at 2.67 Å, where Sr had 6 Te at 3.33 Å (of which 3 Te are now 4.47 Å away), and lies 1.6 Å off the site. At a charge of +1, with five unpaired electrons and 87% of the atoms' spin on one Fe, it has 6 Te at 2.95 to 3.07 Å, where Sr had 6 Te at 3.33 Å.", "The level (+1/0) lies so near the valence-band top that the charge +1 may not be stable. HSE06 often makes so wide a gap too narrow, by a few tenths of an eV or, in the widest, by over 2 eV, so levels may lie further from one edge or both than is given, and one just inside the true gap may be missed."]}, "run_times": {"this_property": ["Our DFT code, r²SCAN single point, 2 runs (2 atoms): 5 s (8×8×8 k-mesh) and 6 s (5×5×5 k-mesh) on 4 vCPUs (AMD EPYC).", "Our DFT code, r²SCAN single point with band energies, 4 runs (2 atoms): from 4 s (5×5×5 k-mesh, bands at 6 k-points) to 6 s (5×5×5 k-mesh, bands at 12 k-points) on 4 vCPUs (AMD EPYC), summing to 21 s.", "Our DFT code, HSE06 single point with band energies (2 atoms, 5×5×5 k-mesh, bands at 1 k-point): 5 s on 16 vCPUs (AMD EPYC).", "Our DFT code, r²SCAN DFPT Γ-point phonons, permittivity and Born charges with their ground state (2 atoms, 6×6×6 k-mesh, further k-points of its own for the field's response): 11 s on 4 vCPUs (AMD EPYC).", "pydefect, finite-size charge corrections, 45 runs: 2 to 3 s each on 4 vCPUs, summing to 1.9 min.", "Its runs, timed or not, include those on the perfect crystal, and the semilocal search for the defect's structures."]}}